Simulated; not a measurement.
{"formula": "YCuO2", "space_group": "P6_3/mmc", "property": "core-level binding energy in X-ray photoemission", "of": {"line": "Y 3d5/2"}, "method": {"name": "HSE06 without the valence electrons' spin–orbit coupling, with a core electron taken out of one atom in a supercell of 72 atoms, and the valence electrons relaxed (ΔSCF)", "program": "dft", "known_error": "In our tests without moments, this calculation in HSE06 put 15 measured lines of elements past Ti too low by 0.4 to 2.8 eV, so only differences between one element's crystals should be set against measurements."}, "notes": ["The hole leaves the supercell charged. The DFT code adds 0.42 eV for its periodic images, with the electrons' permittivity of 4.2 to 4.9 that it gives in r²SCAN.", "Counted from the valence band's top, an energy tells as much of that top as of the atom's charge, and a spectrum that is counted from the Fermi level would lie higher.", "The energies are the calculation's own, with no measured line to set their scale. In the supercell, the DFT code's search for a lower state of the electrons was off. Satellites, vibrations and surfaces are left out.", "The remaining notes are on the crystal's structure and ground state.", "r²SCAN binds monovalent Cu in oxides too weakly against divalent Cu and the metal, by about 0.1 eV for each Cu atom in our test against measurement. So it makes Cu₂O unstable against CuO and Cu, though the real one is stable.", "r²SCAN puts Cu's and Ag's filled d levels too high, so such a compound's gap is typically 0.8 to 1.5 eV too narrow, and can close."], "values": {"binding_energy_from_the_valence_band_top_eV": 154.54, "counted_from": "the valence band's top"}, "structure": {"cell": {"a": 3.533, "c": 11.329}, "sites": [["Y", "2a", 0, 0, 0], ["Cu", "2c", "1/3", "2/3", 0.25], ["O", "4f", "1/3", "2/3", 0.0904]], "relaxed_in": "r²SCAN", "starting_structure": "a calculated one from the Materials Project"}, "ground_state": {"method": "r²SCAN", "program": "dft", "energy_above_hull_meV_per_atom": 20, "magnetic_order": "none"}, "notes_on_the_results": {"notes": ["The same calculation in plain r²SCAN gives 156.47 eV. Part of that difference is the core's own, and alike in all of the element's crystals."]}, "run_times": {"this_property": ["HSE06 single point (8 atoms, 72 k-points): 11 s on 16 vCPUs (AMD EPYC).", "r²SCAN DFPT permittivity and Born charges with their ground state (8 atoms, 192 k-points, 256-point k-mesh for the field's response in a reduced basis): 4.2 min on 4 vCPUs (Intel Xeon).", "pydefect, image-charge correction: 2 s on 4 vCPUs (AMD EPYC).", "HSE06 ΔSCF core-level binding energy from a ground state and a spin-polarised core-hole run (72 atoms, 2×2×2 k-mesh): 19 min on 32 vCPUs (AMD EPYC).", "r²SCAN single point (8 atoms, 72 k-points): 6 s on 4 vCPUs (Intel Xeon).", "r²SCAN ΔSCF core-level binding energy from a ground state and a spin-polarised core-hole run (72 atoms, 2×2×2 k-mesh): 56 s on 16 vCPUs (AMD EPYC).", "Together these used 11 vCPU-hours."]}}